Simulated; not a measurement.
{"material": "amorphous Sb₂₈Ge₂₄Se₂₅Te₂₃", "nominal_atomic_percent": {"Ge": 24.0, "Sb": 28.0, "Se": 25.0, "Te": 23.0}, "how_its_cells_were_made": "A learned potential (a NEP) cooled 6 melts of about 100 atoms (starting temperature 1200 K) at 0.7 K/ps, under 0.3 GPa, and another, PET-MAD, annealed them. VASP, in r²SCAN+rVV10 without spin, then relaxed each glass's atoms and volume at 0 K. The melts were cooled under a load, which was chosen to bring six trial glasses near their measured densities. So fast a quench leaves more disorder than a real glass has, and the composition may really crystallise or unmix.", "cell": "Number 2 of 6. One cell's values scatter about the glass's.", "atoms_in_the_cell": {"Ge": 24, "Sb": 28, "Se": 25, "Te": 23}, "structure": {"method": "A learned potential's quench, last relaxed in r²SCAN+rVV10 by our DFT code.", "cubic_cell_side_angstrom": 14.567, "positions_angstrom": {"Ge": [[11.57, 7.69, 5.38], [3.93, 0.48, 8.68], [1.35, 13.27, 1.23], [6.47, 11.95, 5.85], [5.25, 3.85, 5.12], [7.3, 4.32, 6.48], [7.05, 5.91, 8.37], [3.02, 12.55, 8.68], [3.1, 2.47, 5.06], [8.3, 2.74, 10.98], [4.65, 9.26, 0.82], [4.23, 6.81, 11.49], [7.6, 10.86, 14.01], [7.78, 6.22, 12.63], [12.85, 4.5, 6.06], [0.82, 9.87, 14.35], [11.28, 3.96, 14.01], [5.31, 9.12, 8.81], [9.44, 13.22, 1.4], [8.58, 8.62, 13.16], [13.96, 4.88, 11.32], [3.23, 9.98, 2.73], [2.05, 1.34, 7.11], [0.81, 10.29, 9.55]], "Sb": [[6.44, 3.76, 2.74], [13.11, 12.29, 6.61], [8.86, 5.3, 10.33], [11.84, 0.95, 7.62], [2.81, 5.89, 1.7], [8.0, 1.15, 8.77], [5.78, 14.26, 3.17], [1.94, 2.91, 13.42], [13.12, 5.95, 13.66], [1.05, 13.74, 12.21], [0.84, 5.26, 6.4], [10.4, 13.28, 6.25], [12.13, 10.56, 2.63], [14.34, 10.74, 4.53], [3.08, 8.06, 7.76], [11.45, 4.74, 8.39], [8.39, 13.21, 12.79], [12.97, 2.69, 10.11], [11.74, 10.06, 12.92], [8.04, 1.51, 3.4], [12.63, 10.46, 8.87], [10.03, 13.48, 10.37], [12.8, 0.34, 0.88], [8.56, 1.14, 0.58], [1.58, 7.88, 3.42], [6.71, 7.92, 4.19], [5.78, 2.06, 12.11], [14.51, 14.31, 8.1]], "Se": [[2.87, 13.86, 14.07], [12.19, 5.79, 4.09], [1.45, 3.98, 4.19], [5.8, 8.75, 11.11], [1.29, 3.4, 8.16], [0.35, 0.53, 2.4], [1.77, 8.12, 10.0], [10.36, 9.35, 4.2], [10.78, 12.66, 14.07], [6.02, 1.3, 0.02], [5.63, 5.3, 12.95], [14.17, 8.97, 12.38], [2.61, 12.29, 3.0], [14.3, 1.54, 13.19], [6.44, 7.85, 1.47], [9.05, 2.75, 6.89], [8.17, 11.22, 1.8], [10.34, 7.12, 7.25], [5.29, 14.09, 5.72], [9.88, 9.24, 11.2], [5.22, 11.08, 13.99], [1.77, 4.86, 11.68], [14.03, 12.15, 0.34], [2.47, 11.56, 10.91], [1.91, 10.76, 7.35]], "Te": [[14.01, 8.3, 1.63], [4.47, 5.64, 8.87], [8.38, 5.34, 4.18], [11.58, 2.8, 1.78], [4.44, 6.37, 4.87], [11.42, 13.55, 3.18], [9.58, 11.54, 8.39], [6.12, 14.02, 11.01], [13.41, 6.54, 9.37], [3.67, 1.51, 2.69], [12.82, 2.04, 5.2], [10.85, 2.12, 12.01], [2.18, 1.24, 10.64], [2.94, 7.73, 14.07], [4.59, 10.04, 4.96], [8.86, 4.78, 0.02], [12.68, 12.59, 10.82], [10.6, 8.12, 0.19], [5.64, 2.7, 8.74], [0.4, 4.51, 0.81], [13.81, 8.65, 6.33], [5.62, 11.7, 8.48], [7.44, 8.36, 7.53]]}}, "density": {"method": "The volume that VASP's r²SCAN+rVV10 gave after the learned potential's quench.", "known_error": "It was about 4% under the measured density in 32 chalcogenide glasses and films.", "g_per_cm3": 5.41}, "thermal_conductivity": {"method": "Calculated by the harmonic theory of Allen and Feldman, in r²SCAN+rVV10 without spin, by our plane-wave PAW DFT code. That relaxed the cell's atoms again at its volume, to 0.003 eV/Å, and found its force constants by perturbation theory, at 300 eV and Γ. They were interpolated to 4×4×4 wavevectors, with the long-ranged forces of the Born charges. A mode's diffusivity sums its couplings to the others by the heat flux, and we gave that sum's delta function a Gaussian's standard deviation of 0.34 meV, which is four spacings of the lower half of the modes. The modes have Bose–Einstein statistics, and the structure is frozen at every temperature. Anharmonicity, the long free paths of sound waves, any electrons' heat and a film's interfaces are left out.", "known_error": "It usually reads low, and it failed its check on changes. For about 35 chalcogenide glasses and films at room temperature, it gave a median of about 0.75 of the measured value, and 0.6 to 1.15 for eight in ten. Most bulk selenides read about 0.7, as did Ge₂Sb₂Te₅, the best-measured film, while one laboratory's films and two Te-rich glasses mostly read high. It followed the changes among bulk Ge–Ga–Se glasses, but among like tellurides it did worse than assuming none. Other temperatures are unchecked, and many such glasses soften or crystallise below 600 K.", "at_300_k_w_per_m_k": 0.156, "along_x_y_and_z_at_300_k_w_per_m_k": [0.144, 0.176, 0.149], "by_temperature_w_per_m_k": {"100 K": 0.145, "150 K": 0.152, "200 K": 0.154, "250 K": 0.156, "300 K": 0.156, "400 K": 0.157, "500 K": 0.158, "600 K": 0.158}}, "dielectric_response": {"method": "Perturbation theory in r²SCAN+rVV10 by our DFT code, on one shifted k-point, with the ions' part from the harmonic modes at Γ. One soft mode can dominate that part in a cell.", "known_error": "These weren't checked against measurements, and defect levels in a quenched cell's gap can inflate them. In 99 chalcogenide cells the electronic constant was a median 6% above that of a method in VASP, and the static one 9%. In this cell, the program warned that the k-points may be too few for this response.", "electronic_dielectric_constant": 18.3, "static_dielectric_constant": 33.5, "mean_born_charges_e": {"Ge": 2.03, "Sb": 1.97, "Se": -2.4, "Te": -1.9}}, "run_times": ["r²SCAN+rVV10 relaxation, perturbation theory with a field and Allen–Feldman sums in our DFT code (100 atoms): 1,112 s on 16 vCPUs (AMD EPYC)."]}